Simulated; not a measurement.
{"formula": "BaCl2·H2O", "space_group": "Pnma", "property": "point defect", "of": {"defect": "N on O's site"}, "method": {"name": "DD-RSH-CAM supercell at one k-point, with the atoms held where r²SCAN left them after a search in PBEsol, and corrected for its size", "program": "VASP 6.6.1, with our DFT code for the band gap and the permittivities, and pydefect 0.10.1 for the correction", "known_error": "Four deep acceptors' levels were 0.4 to 1.2 eV deeper than measured."}, "notes": ["Charges from +1 to −1 were calculated, in a supercell of 72 atoms whose images lie 10.2 Å apart. There, at one mean-value k-point, away from Γ, VASP relaxed ten defect structures with PBEsol, and then, with r²SCAN, the best at each charge that the defect held. A relaxation stops, often at its first step in the second functional, once it is predicted to gain under 4 meV more in the first or 8 meV in the second, and that gain is counted. One that runs out of steps may have up to 50 meV left. The size correction (after Kumagai and Oba) uses a static permittivity of 7.0 to 11.5 by axis.", "Only the nearest neighbours are listed, so longer bonds may be left out.", "In our tests on nine oxides of Zn, Cd or main-group metals, DD-RSH-CAM's gap was always wider than the measured one, by 0.7 eV on average. So this gap may be too wide, and levels may lie nearer one edge or both than is given.", "The remaining notes are on the crystal's structure and ground state.", "The gap in r²SCAN is typically 20 to 30% too narrow, by our tests."], "caution": "Some of these results are doubtful; see the notes after them.", "values": {"host_band_gap_eV": 8.63, "stable_charges": [1, 0, -1], "transition_levels": [{"charges": "+1/0", "above_valence_band_eV": 3.42, "below_conduction_band_eV": 5.21}, {"charges": "0/-1", "above_valence_band_eV": 4.52, "below_conduction_band_eV": 4.11}]}, "structure": {"cell": {"a": 11, "b": 4.515, "c": 9.124}, "sites": [["Ba", "4c", 0.1916, 0.25, 0.1013], ["O", "4c", 0.1535, 0.25, 0.5912], ["H", "4c", 0.0824, 0.25, 0.6551], ["H", "4c", 0.1185, 0.25, 0.494], ["Cl", "4c", 0.3783, 0.25, 0.8297], ["Cl", "4c", 0.3967, 0.25, 0.377]], "relaxed_in": "r²SCAN", "starting_structure": "a calculated one from the Materials Project"}, "ground_state": {"method": "r²SCAN", "program": "our DFT code", "energy_above_hull_meV_per_atom": 1, "magnetic_order": "none"}, "notes_on_the_results": {"notes": ["VASP then ran DD-RSH-CAM on three of the defect's structures and on the perfect cell, with the atoms held. Those are the states that were stable in r²SCAN or might become so, and the hybrid hasn't tested any other charge. The valence-band top is the perfect cell's highest level, moved by r²SCAN's step from its k-point to the true top, and the gap of 8.6 eV is DD-RSH-CAM's by our DFT code. DD-RSH-CAM's share of exact exchange falls from 100% at short range to 36% at long range, which is the inverse of the crystal's electronic permittivity, and is half way between at 0.4 Å.", "As the Fermi level rises through the gap, the defect's charge goes from +1 to 0, then −1. (+1/0) lies 3.42 eV above the valence-band top and 5.21 eV below the conduction-band bottom. (0/−1) lies 4.52 eV above the valence-band top and 4.11 eV below the conduction-band bottom.", "Counting from the valence-band top, the study from r²SCAN's energies, in HSE06's gap of 6.6 eV, has (+1/0) at 2.04 eV; (0/−1) at 2.99 eV. That puts (+1/0) 4.58 eV and (0/−1) 3.62 eV below HSE06's conduction-band bottom.", "At a charge of −1, it has 2 H at 1.02 Å, where O had 2 H at 0.97 Å. At a charge of 0, with one unpaired electron and 90% of the atoms' spin on one N, it has 2 H at 1.03 Å, where O had 2 H at 0.97 Å. At a charge of +1, it has 2 H at 1.03 Å, where O had 2 H at 0.97 Å, and lies 1.0 Å off the site, and 2 H atoms have moved 0.8 to 0.9 Å off their sites.", "At a charge of +1, DD-RSH-CAM leaves a force of 0.9 eV/Å, net of any in the perfect cell, on an atom, so that state might gain up to some tenths of an eV by relaxing."]}, "run_times": {"this_property": ["Our DFT code, r²SCAN DFPT permittivity and Born charges with their ground state (24 atoms, 24 k-points, further k-points of its own for the field's response): 16 s on 16 vCPUs (AMD EPYC).", "Our DFT code, RPA@r²SCAN dielectric matrix at one q-point with its ground state (24 atoms, 2 k-points, 1,890 empty bands, 150 eV screening cutoff): 90 s on 16 vCPUs (AMD EPYC).", "Our DFT code, DD-RSH-CAM single point (24 atoms, 12 k-points): 78 s on 16 vCPUs (AMD EPYC).", "Our DFT code, DD-RSH-CAM's screened stand-in single point with band energies (24 atoms, 12 k-points, bands at 2 k-points): 1.7 min on 16 vCPUs (Intel Xeon).", "Our DFT code, r²SCAN single point (24 atoms, 24 k-points): 13 s on 4 vCPUs (AMD EPYC).", "Our DFT code, HSE06 single point with band energies (24 atoms, 12 k-points, bands at 2 k-points): 88 s on 16 vCPUs (AMD EPYC).", "Our DFT code, r²SCAN single point with band energies (24 atoms, 48 k-points, bands at 4 k-points): 22 s on 4 vCPUs (AMD EPYC).", "Our DFT code, r²SCAN DFPT Γ-point phonons, permittivity and Born charges with their ground state (24 atoms, 24 k-points, further k-points of its own for the field's response): 49 s on 16 vCPUs (AMD EPYC).", "pydefect, finite-size charge corrections, 11 runs: 2 to 3 s each on 4 vCPUs, summing to 26 s.", "Its runs, timed or not, include those on the perfect crystal, and the semilocal search for the defect's structures."]}}